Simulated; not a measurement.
{"fragment": "SiH2CH3", "formula": "SiCH5", "face": "δ-Ni₂Si(100)", "about": "Part of a network of reactions for the thermal atomic layer deposition of Ni2Si on itself. The slab was cut from the crystal at rev-vdW-DF2's lattice (a = 5.016, b = 3.715, c = 7.040 Å), and is 6.9 Å thick, with its lowest 44% of atoms held and Ni outermost. In rev-vdW-DF2 it had the lowest surface energy, by only 1 to 3%, of 57 endings of 9 low-index faces that aren't polar, each in its smallest cell, at chemical potentials midway between those of the film's equilibria with its two neighbouring solids. In rev-vdW-DF2's tests of this slab with Cl, CO and an adatom, a finer k-mesh than the energies' moved an energy of adsorption by up to 0.007 eV (0.5%), a wider cell (where the site was the same) by 0.009 eV (0.7%), and more held layers by 0.07 eV (5.0%), where the percentages are of those energies' mean size. The film is taken to be this form of the crystal, though it may grow in another, or be amorphous.", "method": "Plane-wave PAW DFT. rev-vdW-DF2 made the structures and vibrations, from starts that learned potentials proposed, and r²SCAN+rVV10, optB88-vdW and RPBE are single points on those structures. optB88-vdW is close kin to rev-vdW-DF2, so their agreement shows little, and RPBE has no dispersion, so it binds large fragments too weakly. A star marks what is adsorbed. Each fragment is alone in its cell on a clean face, where a film that grows is crowded and rough. Energies are electronic, with no zero-point energy unless they say so. The slab is Ni48Si24, with its lowest 32 atoms held, in a cell of 1.05 nm² by 22.5 Å, with a dipole correction. Its k-mesh is 2×2 shifted for structures and 3×3 for energies, which are extrapolated from a Gaussian smearing of 0.2 eV. Each energy had a search for lower electronic states. rev-vdW-DF2's also tested for a magnet, and the other methods have spin only where it found one. Free molecules and solids were relaxed in rev-vdW-DF2 too, in cells and meshes of their own, and each method has one cutoff for them and the slab. Atoms count as bonded within 1.22 times the sum of their covalent radii plus 0.1 Å, and hollows of different stacking aren't told apart. Wavenumbers are with the slab held still, so by the reduced mass the stretch of a bond to one of its atoms is too low, by up to about half where that atom is much the lighter.", "search": "The learned potential PET-MAD relaxed 40 starts, which were made by docking it at random sites. It then tried 16 changes to the lowest. Another learned potential relaxed 96 more starts. DFT relaxed 3 of the proposed structures.", "known_errors": ["Against 9 binding energies of H, O and small molecules on Ru, Rh and Ir, derived from measurements, the mean absolute error was 0.33 eV (29% of the mean size) in rev-vdW-DF2, 0.49 (43%) in r²SCAN+rVV10, 0.33 (29%) in optB88-vdW and 0.29 (25%) in RPBE. In rev-vdW-DF2, all of them were too strong. RPBE's error is mostly that of NH₃ and two alkanes, which it binds too weakly or not at all. In rev-vdW-DF2, 7 differences between them of over 0.2 eV (0.61 on average) were 25% off, and 100% had the right sign. So rev-vdW-DF2 missed our pass mark (0.2 eV and 25%, with differences under 50% off and 85% right in sign). Trends between faces are barely tested. No measured case had a halogen, a precursor or a large ligand, or was on Mo or a compound.", "A random 75 early fragments were searched again, about three times as hard and from another seed. In rev-vdW-DF2 that found a state over 0.1 eV lower (3% of a mean formation energy) in 6 of them, by at most 0.8 eV. The larger ones among them had had about 50 to 65 starts on PET-MAD, where later ones have 112."], "first_starts_that_became_something_else_on_PET-MAD": {"SiHCH3* + H*": 1}, "formation_energy_eV": {"reaction": "CH4(g) + SiH4(g) → SiH2CH3* + 1.5 H2(g)", "rev-vdW-DF2": -1.74, "r²SCAN+rVV10": -2.05, "optB88-vdW": -1.53, "RPBE": -0.94, "range": "1.11 eV, 71% of their mean size (0.52 eV without RPBE)", "signs": "agree"}, "in_rev-vdW-DF2": {"bonded": "Si to 3 Ni; H to 1 Ni (×2)", "bonds_to_the_slab_Å": {"Si5–Ni(s)": [2.26, 2.26, 2.45], "H6–Ni(s)": [1.63], "H7–Ni(s)": [1.62]}, "own_bonds_Å": {"C1–H2": 1.1, "C1–H3": 1.1, "C1–H4": 1.1, "C1–Si5": 1.88, "Si5–H6": 1.67, "Si5–H7": 1.67}, "bader_charge_e": 0.18, "bader_charges_e": {"C1": -0.73, "H2": 0.03, "H3": 0.03, "H4": 0.03, "Si5": 1.83, "H6": -0.51, "H7": -0.51}, "work_function_eV": {"clean": 4.95, "with_it": 4.64}, "d_band_centre_of_the_bonded_atoms_when_clean_eV": -1.52, "largest_move_of_a_slab_atom_Å": 0.34, "wavenumbers_cm-1": "35 103 136 198 244 272 514 579 693 749 778 1100 1170 1236 1393 1394 1498 1509 2946 3020 3029", "poses_and_their_eV_above_it_on_the_structures_mesh": [["Si to 3 Ni; H to 1 Ni (×2)", 0.0], ["Si to 2 Ni and 1 Si; H to 1 Ni (×2)", 0.23]], "structure_Å": "C1 0.00 0.00 2.40; H2 0.07 -1.08 2.20; H3 0.43 0.20 3.40; H4 -1.06 0.29 2.41; Si5 0.95 0.99 1.12; H6 0.73 2.58 1.59; H7 2.55 0.86 1.58; Ni(s) 0.81 0.84 -1.32; Ni(s) 2.84 0.37 0.06; Ni(s) 0.23 2.85 0.06"}, "run_times": ["a search for a fragment's poses with the learned potential PET-MAD (79 atoms): 317 s on 16 vCPUs (Intel Xeon).", "relaxations with a learned potential, and not DFT (79 atoms): 18 s on one shared H100.", "rev-vdW-DF2 relaxation of a slab, 4 runs (72 to 79 atoms): 23 to 210 s each on 16 vCPUs (AMD EPYC, Intel Xeon).", "rev-vdW-DF2 single point on a slab, with a search for lower electronic states, 3 runs (72 to 79 atoms): 21 to 610 s each on 16 vCPUs (AMD EPYC, Intel Xeon).", "r²SCAN+rVV10 single point on a slab, with a search for lower electronic states, 2 runs (72 to 79 atoms): 89 to 347 s each on 16 vCPUs (AMD EPYC, Intel Xeon).", "optB88-vdW single point on a slab, with a search for lower electronic states, 2 runs (72 to 79 atoms): 32 to 40 s each on 16 vCPUs (AMD EPYC).", "RPBE single point on a slab, with a search for lower electronic states, 2 runs (72 to 79 atoms): 26 to 94 s each on 16 vCPUs (AMD EPYC, Intel Xeon).", "rev-vdW-DF2 force constants of an adsorbate by finite differences in the DFT code, 2 runs (79 atoms): 485 to 558 s each on 16 vCPUs (AMD EPYC, Intel Xeon)."]}